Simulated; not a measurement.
{"formula": "Na2MoF5", "space_group": "C2/c", "property": "electric field gradients and quadrupole couplings", "method": {"name": "r²SCAN+U (U = 2.7 eV on Mo)", "program": "dft", "known_error": "In our tests on 74 crystals, none a known magnet or with a U, 83 quadrupole couplings lay typically 10% from the measured ones, but small ones can be far off, and in four salts with nearly degenerate d orbitals Fe's Mössbauer splittings were mostly 1.6 to 3 times too large."}, "notes": ["The gradients are for atoms at rest. Vzz is the tensor's principal value of largest size. A coupling is the size of eQVzz/h, for the isotope's tabulated quadrupole moment Q (Stone, IAEA, INDC(NDS)-0833, 2021). A site's number counts its element's sites in the structure's order.", "The gradients are those of the magnetic state, whose order, uneven filling of the orbitals or slight distortion can give a site a gradient or an asymmetry that the structure's symmetry forbids. Where it makes a site's atoms differ, the largest is given. An NQR line leaves out the hyperfine field of that order, which would split it.", "The remaining notes are on the crystal's structure and ground state.", "The gap in r²SCAN+U may be too narrow, but a U on Mo or W can also open a gap in a crystal that is really a metal.", "r²SCAN+U can choose the wrong magnetic order, or give one to a crystal that really has none."], "caution": "The crystal's structure or ground state is in some doubt; see the notes after the results.", "structure": {"cell": {"a": 11.608, "b": 5.635, "c": 7.592, "beta": 112.76}, "sites": [["Na", "8f", 0.1369, 0.4918, 0.2448], ["Mo", "4a", 0, 0, 0], ["F", "4e", 0, 0.8332, 0.25], ["F", "8f", 0.0709, 0.3182, 0.4552], ["F", "8f", 0.1738, 0.1405, 0.1415]], "relaxed_in": "r²SCAN+U (U = 2.7 eV on Mo)", "starting_structure": "a calculated one from the Alexandria database"}, "values": {"sites": {"Na": {"Vzz_1e21_V_per_m2": -0.62, "asymmetry": 0.69, "Vzz_axis": "at 36° to its shortest bond (to F)", "isotope": "23Na", "quadrupole_coupling_size_MHz": 1.56, "highest_NQR_line_MHz": 0.842}, "Mo": {"Vzz_1e21_V_per_m2": 9.78, "asymmetry": 0.35, "isotope": "95Mo", "quadrupole_coupling_size_MHz": 5.2, "highest_NQR_line_MHz": 1.53}, "F1": {"Vzz_1e21_V_per_m2": 8.08, "asymmetry": 0.74}, "F2": {"Vzz_1e21_V_per_m2": 7.53, "asymmetry": 0.16}, "F3": {"Vzz_1e21_V_per_m2": 7.47, "asymmetry": 0.13}}}, "ground_state": {"method": "r²SCAN+U", "program": "dft", "energy_above_hull_meV_per_atom": 11, "magnetic_order": "ferromagnetic", "kind_of_order_is_decided_in_this_method": false}, "notes_on_the_results": {"notes": ["The remaining notes are on the crystal's structure and ground state.", "The magnetic order is undecided, since the lowest states are too close to rank with confidence."]}, "run_times": {"this_property": ["r²SCAN+U single point with electric field gradients (16 atoms, 240 k-points, spin-polarised): 16 s on 16 vCPUs (AMD EPYC)."]}}